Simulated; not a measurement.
{"formula": "HgNi2I6", "space_group": "P-31m", "property": "effective masses", "method": {"name": "r²SCAN+U+rVV10 without spin–orbit coupling or phonons, as the bare bands' conductivity masses, averaged over each edge's carriers at 300 K", "program": "The DFT code and BoltzTraP2 26.3.1"}, "notes": ["A carrier's mass is the harmonic mean over directions.", "The distance to the next band is the least at one k-point, among the states within 0.1 eV of the edge.", "Spin–orbit coupling on its heavy atoms can change the masses markedly.", "The moments are held in their order, which a real crystal may have lost at 300 K. Another order, even of nearly the same energy, can halve or double a heavy mass.", "These masses can depend strongly on the U, and with the same U two codes differed by a quarter in one of our tests. Real carriers in such a crystal may hop as small polarons, which are left out.", "The remaining notes are on the crystal's structure and ground state.", "In our tests on five chlorides and bromides, the gap in r²SCAN with a U was up to 1.5 eV too narrow.", "With spin–orbit coupling a gap in r²SCAN+U+rVV10 is usually too narrow, so it needn't be nearer the real one than the gap without.", "r²SCAN+U+rVV10 can choose the wrong magnetic order, or give one to a crystal that really has none."], "caution": "Some of these results are doubtful; see the notes after them.", "values": {"electron_mass_mₑ": 11, "electron_masses_by_direction_mₑ": {"in the ab plane": 11, "along c": 13}, "electron_density_of_states_mass_mₑ": 8.1, "effective_density_of_conduction_states_at_300_K_per_cm3": 5.8e+20, "distance_to_the_next_conduction_band_of_its_spin_eV": 0.01, "hole_mass_mₑ": 1.3, "hole_masses_by_direction_mₑ": {"in the ab plane": 1.1, "along c": 2.3}, "hole_density_of_states_mass_mₑ": 5.0, "effective_density_of_valence_states_at_300_K_per_cm3": 2.8e+20, "distance_to_the_next_valence_band_of_its_spin_eV": 0.0}, "structure": {"cell": {"a": 7.049, "c": 6.754}, "sites": [["Hg", "1a", 0, 0, 0], ["Ni", "2c", "1/3", "2/3", 0], ["I", "6k", 0.3567, 0, 0.238]], "relaxed_in": "r²SCAN+U+rVV10 (U = 2.4 eV on Ni)", "starting_structure": "a calculated one from the Alexandria database"}, "ground_state": {"method": "r²SCAN+U+rVV10", "program": "dft", "energy_above_hull_meV_per_atom": 31, "magnetic_order": "antiferromagnetic"}, "notes_on_the_results": {"notes": ["The magnetic cell is twice as large as the crystal's primitive cell. That folds the bands, so the next band can be the same one, brought from another wavevector.", "The remaining notes are on the crystal's structure and ground state.", "The ground state's band edges weren't searched for again with spin–orbit coupling, so its gap with that may be too wide."], "on_the_method": {"known_error": "We have no test on magnets or on bands as narrow as its electrons', whose masses depend strongly on the functional and the U, and whose real carriers often hop as small polarons."}}, "run_times": {"this_property": ["r²SCAN+U+rVV10 single point with band energies, 7 runs (18 atoms, 75 k-points, spin-polarised): from 17 s (bands at 1 k-point) to 6.8 min (bands at 320 k-points) on 16 vCPUs, summing to 21 min.", "BoltzTraP2, band interpolation and Boltzmann transport (18 atoms, 26 bands, 438 irreducible k-points): 16 s on 4 vCPUs (Intel Xeon).", "Together these used 5.6 vCPU-hours."]}}